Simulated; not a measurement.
{"formula": "Ba2Ir2Ga5", "space_group": "P4/mmm", "property": "Bader charges", "method": {"name": "r²SCAN, with Bader's analysis of the density", "program": "our DFT code", "known_error": "In our tests on over 100 crystals, our DFT code's and VASP's mean charges of an element differed by 0.01 e in the median, and by about 0.3 e at most, in perchlorates, where our DFT code's match a calculation with all the electrons."}, "notes": ["Sites are numbered by element in the order of the structure's list, and are given only where an element's atoms differ by 0.05 e or more.", "A Bader charge is not an oxidation state: in a salt it's usually smaller, and in an alloy it also counts how the atoms share the space.", "Our own script averages the atoms' charges, and gives any maximum of the density on a bond between two like atoms of a non-metal or metalloid to those atoms.", "Electrons between the atoms, as in an electride, count as an atom's unless the density has a maximum there.", "The values leave out spin–orbit coupling."], "values": {"mean_charges_e": {"Ba": 1.22, "Ir": -1.5, "Ga": 0.11}, "charges_of_unlike_sites_e": {"Ga1": 0.2, "Ga2": 0.09}, "mean_basin_volumes_Å3": {"Ba": 30.0, "Ir": 30.8, "Ga": 22.5}}, "structure": {"cell": {"a": 4.749, "c": 10.38}, "sites": [["Ba", "1a", 0, 0, 0], ["Ba", "1b", 0, 0, 0.5], ["Ir", "2h", 0.5, 0.5, 0.2247], ["Ga", "1c", 0.5, 0.5, 0], ["Ga", "4i", 0, 0.5, 0.2555]], "relaxed_in": "r²SCAN", "starting_structure": "a calculated one from the Alexandria database"}, "ground_state": {"method": "r²SCAN", "program": "our DFT code", "energy_above_hull_meV_per_atom": 56, "magnetic_order": "none"}, "run_times": {"this_property": ["Our DFT code, r²SCAN single point with Bader charges (9 atoms, 384 k-points): 28 s on 4 vCPUs (AMD EPYC)."]}}